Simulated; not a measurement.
{"formula": "Ba8HfTi7O24", "space_group": "I4mm", "property": "vacancy", "of": {"defect": "O vacancy", "site": ["O", "8d", 0.2488, 0, 0.1221], "charge": 0}, "method": {"name": "r²SCAN supercell, relaxed in a fixed cell", "program": "dft", "known_error": "In 25 pure metals the vacancy's energy was 0.3 eV from the measured one on average and up to 1.1 eV off, and O's in twelve oxides 0.8 eV and up to 1.9; no alloy or metallic compound was checked, and of magnetic compounds only two oxides, whose O vacancies were 0.3 and 0.9 eV too high."}, "notes": ["It is in a supercell of 80 atoms that repeats every 10.0 Å.", "In the compound the chemical potential of O is at most its element's, and wherever it is lower, the vacancy costs less by as much.", "This functional tends to spread electrons that may really be localised, with a distortion and a deep level, and no starting structure was made to localise one.", "Only the neutral defect was calculated, though in a crystal with a gap a charged one may cost less.", "An element's sites are numbered in the order in which the structure lists them.", "The values leave out spin–orbit coupling.", "The remaining notes are on the crystal's structure and ground state.", "The gap in r²SCAN is typically 20 to 30% too narrow, by our tests."], "caution": "Some of these results are doubtful; see the notes after them.", "structure": {"cell": {"a": 8.004, "c": 16.408}, "sites": [["Ba", "8c", 0.2456, 0.2456, 0], ["Ba", "8c", 0.2483, 0.2483, 0.2525], ["Hf", "2a", 0, 0, 0.6262], ["Ti", "2a", 0, 0, 0.1311], ["Ti", "2a", 0, 0, 0.3797], ["Ti", "2a", 0, 0, 0.877], ["Ti", "4b", 0, 0.5, 0.1319], ["Ti", "4b", 0, 0.5, 0.3809], ["O", "2a", 0, 0, 0.2435], ["O", "2a", 0, 0, 0.4927], ["O", "2a", 0, 0, 0.7496], ["O", "2a", 0, 0, 0.9913], ["O", "4b", 0, 0.5, 0.2432], ["O", "4b", 0, 0.5, 0.4914], ["O", "8d", 0.2488, 0, 0.3715], ["O", "8d", 0.2488, 0, 0.1221], ["O", "8d", 0.2513, 0, 0.8718], ["O", "8d", 0.2582, 0, 0.6202]], "relaxed_in": "r²SCAN", "starting_structure": "an ordered model of a disordered alloy, made by putting other elements into a structure from the Materials Project or the Crystallography Open Database and relaxing it with the learned potential PET-OMat"}, "values": {"formation_energy_with_its_atom_put_in_its_element_eV": 5.1, "the_same_with_no_atom_moved_eV": 6.37, "element_as": "O₂ molecules", "change_of_net_moment_muB": null}, "ground_state": {"method": "r²SCAN", "program": "dft", "energy_above_hull_meV_per_atom": 6, "magnetic_order": "none"}, "notes_on_the_results": {"notes": ["Of the sites that DFT relaxed, the cheapest is O8.", "Relaxing moves the nearest atoms: 2 Ti by 0.24 Å outwards on average.", "It has no moment. A state with 1.0 μB lies 0.07 eV lower in this cell. It was set aside, since it lies higher once each has its estimated correction for band filling. That estimate is rough for such a vacancy, so its moment is unsure. The crystal's gap in r²SCAN is 2.25 eV, and the vacancy leaves 2.0 electrons in the conduction band or near it. Electrons or holes crowd the band of so small a cell, and an estimate of that, 0.59 eV, has been taken off the energy. Even so, the vacancy's energy can lie 0.5 eV from a lone one's.", "The vacancy is set against the supercell relaxed without it, which lies 0.18 eV under the undistorted crystal. A learned potential (PET-OMat) gave DFT its first guesses. It finds the crystal itself ready to distort, as DFT does, so it didn't look for other minima, and one may be lower. Also relaxed: O5, 0.10 eV higher (its largest move is Ti's 0.43 Å, its shortest new contact is O–Ti at 1.80 Å and its highest filled level lies about 2.5 eV above the valence band); O9, 0.11 eV higher (its largest move is Ti's 0.25 Å and its highest filled level lies about 2.6 eV above the valence band); O6, 0.13 eV higher (its largest move is Ti's 0.40 Å, its shortest new contact is O–Ti at 1.80 Å and its highest filled level lies about 2.5 eV above the valence band); O7, 0.15 eV higher; O1, 0.22 eV higher; O4 from the undistorted crystal, 0.28 eV higher; O4 from its first guess, 0.33 eV higher; O2, 0.75 eV higher; O3, 0.85 eV higher; O10, 0.87 eV higher."]}, "run_times": {"this_property": ["The learned potential PET-OMat, relaxations of a supercell with a vacancy (79 atoms, 10 defect positions): 75 s on 16 vCPUs (AMD EPYC).", "r²SCAN relaxation in a fixed cell, 31 runs (8 k-points): from 37 s (79 atoms, 7 steps) to 2.6 min (79 atoms, spin-polarised, 10 steps) on 16 vCPUs (AMD EPYC), summing to 44 min.", "r²SCAN single point, 48 runs: from 24 s (79 atoms, 8 k-points) to 93 s (79 atoms, 16 k-points, spin-polarised) on 16 vCPUs (AMD EPYC), summing to 42 min.", "r²SCAN single point, 2 runs (40 atoms): 27 s (16 k-points) and 32 s (32 k-points) on 4 vCPUs (AMD EPYC).", "Together these used 23 vCPU-hours.", "Its runs, timed or not, include those on the perfect crystal, but not any shared ones behind its element's energy."]}}